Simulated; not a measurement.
{"formula": "CdGa2Br6", "space_group": "C2/c", "property": "refractive index and optical absorption", "method": {"name": "r²SCAN+rVV10 by independent particles, moved to HSE06's gap, without excitons, local fields, phonons or spin–orbit coupling", "program": "dft", "known_error": "In our tests on 54 crystals with direct gaps over 1.2 eV, it missed the refractive index measured below the gap by 3% on average, while Abbe numbers were about a quarter too high, and absorption near the edge was often only half the measured."}, "notes": ["Local fields would lower the index and the absorption most for light polarised perpendicular to its chains.", "The onsets share the error of HSE06's gap. In our tests on 31 oxides and halides of Zn, Cd, Ga, In, Ge, Sn or Sb, HSE06's gap was nearly always narrower than the measured one, by 0.55 eV on average.", "Coordinates of k are in the reciprocal axes of the conventional cell.", "The remaining notes are on the crystal's structure and ground state.", "The gap of a halide in r²SCAN+rVV10 is typically 25 to 35% too narrow, by our tests."], "caution": "The crystal's structure or ground state is in some doubt; see the notes after the results.", "structure": {"cell": {"a": 14.5, "b": 11.536, "c": 6.704, "beta": 102.04}, "sites": [["Cd", "4e", 0, 0.06, 0.25], ["Ga", "8f", 0.084, 0.4254, 0.2608], ["Br", "8f", 0.1124, 0.0941, 0.6056], ["Br", "8f", 0.1676, 0.4199, 0.6212], ["Br", "8f", 0.1277, 0.2587, 0.1095]], "relaxed_in": "r²SCAN+rVV10", "starting_structure": "a calculated one from the Alexandria database"}, "values": {"refractive_index_at_long_wavelengths": 2.0, "electronic_permittivity": 4.0, "refractive_index_at_589_nm": 2.07, "refractive_index_at_589_nm_by_polarisation": {"along b": 2.05, "perpendicular to the bc plane": 2.08, "along c": 2.08}, "birefringence_at_long_wavelengths": 0.031, "birefringence_at_589_nm": 0.035, "abbe_number": 18, "onset_of_direct_absorption_at_1_per_μm_eV": 3.72, "onset_above_band_gap_eV": 0.03, "onset_of_direct_absorption_at_10_per_μm_eV": 3.96, "direct_absorption_at_589_nm_per_μm": 0, "efficiency_of_an_ideal_solar_cell_0.5_μm_thick_by_direct_absorption_percent": 0.5}, "ground_state": {"method": "r²SCAN+rVV10", "program": "dft", "energy_above_hull_meV_per_atom": 38, "magnetic_order": "none"}, "notes_on_the_results": {"notes": ["Every transition is moved up by 0.65 eV, which makes the least direct gap 3.72 eV, as in HSE06. The band gap in HSE06 is 3.69 eV, and without phonons nothing is absorbed between the two.", "The transition across r²SCAN+rVV10's least direct gap, at a point near k = (0.72, 0, 0.01), is allowed: its Kane energy 2|p|²/m is 1.02 eV, as a mean over polarisations.", "Some polarisation reaches 1 per μm at 3.72 eV, and at 3.96 eV all of them do, a spread of 0.24 eV. The first polarisation lies at 10° from a and the last along b, 90° apart.", "Up to 11 eV, the mean ε₂, smoothed by 0.1 eV, has peaks of 1.8 at 4.2 eV, 5.0 at 6.8 eV and 5.3 at 8.3 eV.", "The remaining notes are on the crystal's structure and ground state.", "The crystal's relaxation moved far from the starting structure."]}, "run_times": {"this_property": ["HSE06 single point with band energies (18 atoms, 12 k-points, bands at 5 k-points): 33 s on 16 vCPUs (Intel Xeon).", "r²SCAN+rVV10 single point with independent-particle optics (18 atoms, 30 k-points, 15-point k-mesh for the optics, 184 bands, k·p interpolation between the k-points): 2.3 min on 4 vCPUs (Intel Xeon).", "r²SCAN+rVV10 single point with independent-particle optics (18 atoms, 30 k-points, 1 k-point for the optics, 40 empty bands): 74 s on 4 vCPUs (Intel Xeon).", "Together these used 23 vCPU-minutes."]}}